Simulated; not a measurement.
{"formula": "BaMoO4", "space_group": "I4_1/a", "property": "point defect", "of": {"defect": "interstitial Ba"}, "method": {"name": "HSE06 supercell at one k-point, with the atoms held where r²SCAN left them after a search in PBEsol, and corrected for its size", "program": "VASP 6.6.1, with our DFT code for the band gap and the permittivities, and pydefect 0.10.1 for the correction", "known_error": "This sort of defect wasn't checked systematically, but donors' levels deeper than 0.1 eV were 0.3 eV from measured ones on average, and anion vacancies' 0.5 eV."}, "notes": ["Charges from +2 to −2 were calculated, in a supercell of 60 atoms whose images lie 10.9 Å apart. There, at one mean-value k-point, away from Γ, VASP relaxed eleven defect structures with PBEsol, and then, with r²SCAN, the best at each charge that the defect held. A relaxation stops, often at its first step in the second functional, once it is predicted to gain under 4 meV more in the first or 8 meV in the second, and that gain is counted. One that runs out of steps may have up to 50 meV left. The size correction (after Kumagai and Oba) uses a static permittivity of 8.0 to 10.2 by axis.", "Only its likeliest places were calculated, so a lower one may have been missed.", "The remaining notes are on the crystal's structure and ground state.", "In a wide-gap oxide of Ti, V, Nb, Ta, Mo or W, the gap in r²SCAN is typically 0 to 15% below the measured edge of absorption, by our tests."], "caution": "Some of these results are doubtful; see the notes after them.", "structure": {"origin_choice": 2, "cell": {"a": 5.616, "c": 12.758}, "sites": [["Ba", "4a", 0, 0.25, 0.125], ["Mo", "4b", 0, 0.25, 0.625], ["O", "16f", 0.1208, 0.0177, 0.7025]], "relaxed_in": "r²SCAN", "starting_structure": "a measured one from the Crystallography Open Database"}, "values": {"stable_charges": null, "transition_levels": null}, "ground_state": {"method": "r²SCAN", "program": "our DFT code", "energy_above_hull_meV_per_atom": 0, "magnetic_order": "none"}, "notes_on_the_results": {"notes": ["VASP then ran HSE06 on five of the defect's structures and on the perfect cell, with the atoms held. Those are the states that were stable in r²SCAN or might become so, and the hybrid hasn't tested any other charge. The valence-band top is the perfect cell's highest level, moved by r²SCAN's step from its k-point to the true top, and the gap of 5.6 eV is HSE06's by our DFT code.", "Its levels in HSE06 aren't settled, since not every run finished soundly.", "Counting from the valence-band top, the study from r²SCAN's energies, in the same gap, has (+2/+1) at 4.09 eV; (+1/0) at 4.65 eV; (0/−1) at 5.06 eV. Not all of that study's levels are settled.", "These further numbers aren't settled. By HSE06's own states, at +2, +1 and 0, (+2/+1) lies 1.56 eV below the conduction-band bottom, and (+1/0) lies 0.82 eV below the conduction-band bottom.", "The remaining notes are on the crystal's structure and ground state.", "Learned potentials relaxed some other structures of this formula and put them higher, and DFT didn't calculate them, so one may still be lower."]}, "run_times": {"this_property": ["Our DFT code, r²SCAN single point (12 atoms, 4×4×4 k-mesh): 4 s on 4 vCPUs (AMD EPYC).", "Our DFT code, HSE06 single point with band energies (12 atoms, 32 k-points, bands at 1 k-point): 16 s on 16 vCPUs (AMD EPYC).", "Our DFT code, r²SCAN single point with band energies (12 atoms, 5×5×5 k-mesh, bands at 4 k-points): 7 s on 4 vCPUs (Intel Xeon).", "Our DFT code, r²SCAN DFPT Γ-point phonons, permittivity and Born charges with their ground state (12 atoms, 4×4×4 k-mesh, 4×4×4 k-mesh for the density and further k-points of its own for the field's response): 12 s on 16 vCPUs (AMD EPYC).", "pydefect, finite-size charge corrections, 14 runs: 2 to 3 s each on 4 vCPUs, summing to 33 s.", "Its runs, timed or not, include those on the perfect crystal, and the semilocal search for the defect's structures."]}}